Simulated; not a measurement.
{"material": "CuZn(110) on RuSi(110) (caesium chloride structure)", "family": "metal films on silicides and a germanide", "design": {"metal": "CuZn(110)", "substrate": "RuSi(110)"}, "interface": "CuZn(110) on RuSi(110) (caesium chloride structure)", "metal_structure": "caesium chloride", "model": "A clean film on a clean face, at 0 K. It is strained to a common cell with at least six of its atoms to a layer, and never to a smaller one or a multiple of that, even where the two lattices match, so it usually meets the face at many different sites. The work of adhesion is the work to part them, or twice the metal's surface energy if that is less. The contact angle follows from it by the Young–Dupré equation.", "method": "r²SCAN+rVV10 with PAW at 450 eV, in the DFT code. The learned potential PET-MAD searched for the face's reconstruction and the film's placing, and DFT relaxed the lowest that it found, with the ceramic's lower half held and the film's outer layers rigid. There is no dipole correction. Each material's crystal and surface energy, and an insulator's band edges, were calculated once beforehand, and aren't among this design's timed runs.", "check_against_measurements": {"summary": "No measurement of wetting was found for these crystals, so the values are unchecked. On insulating oxides and halides, the same method's changes were 0.73 J/m² off, against 0.84 for predicting none.", "properties": {}}, "warnings": ["The film is perfectly ordered, and none of its elements is let gather at a face. Its contact angle is only formal."], "work_of_adhesion_J_per_m2": 2.98, "work_to_part_J_per_m2": 2.98, "work_to_part_before_sides_relax_J_per_m2": 3.28, "work_to_part_by_PET_MAD_J_per_m2": 2.66, "given_back_as_sides_relax_J_per_m2": {"film": 0.22, "ceramic": 0.08}, "contact_angle_degrees": 32, "metal_surface_energy_J_per_m2": 1.61, "ceramic_surface_energy_mean_of_both_faces_J_per_m2": 2.08, "first_layer_above_highest_ceramic_atom_angstrom": 2.11, "first_layer_to_nearest_ceramic_atom": {"Cu–Si": {"least_angstrom": 2.38, "mean_angstrom": 2.63, "film_atoms": 3, "film_atoms_near_the_least": 2, "near_means_within_angstrom": 0.35}, "Cu–Ru": {"least_angstrom": 2.77, "mean_angstrom": 2.78, "film_atoms": 3, "film_atoms_near_the_least": 3, "near_means_within_angstrom": 0.35}, "Zn–Si": {"least_angstrom": 2.67, "mean_angstrom": 2.77, "film_atoms": 3, "film_atoms_near_the_least": 3, "near_means_within_angstrom": 0.35}, "Zn–Ru": {"least_angstrom": 2.63, "mean_angstrom": 2.75, "film_atoms": 3, "film_atoms_near_the_least": 2, "near_means_within_angstrom": 0.35}}, "in_the_top_angstrom_of_a_cell_of_the_bare_face": "1 Si and 1 Ru", "area_angstrom2": 35.9, "film_principal_strains": [0.0006, 0.0006], "angle_as_laid_between_film_shortest_in_plane_bond_and_face_shortest_repeat_degrees": 15.8, "k_mesh": [5, 4, 1], "crystals": ["RuSi is indexed in Pm-3m, with a = 2.908 Å, as DFT relaxed it. It started from the Materials Project's entry mp-381, which PET-MAD relaxed first.", "CuZn is indexed in Pm-3m, with a = 2.906 Å, as DFT relaxed it. It started from the Crystallography Open Database's entry 9008814, which PET-MAD relaxed first."], "structure_relaxed_by_PET_MAD": {"cell_angstrom": [[-4.113, 2.908, 0.0], [-4.113, -5.816, 0.0], [0.0, 0.0, 25.599]], "elements": ["Si", "Si", "Si", "Ru", "Ru", "Ru", "Si", "Si", "Si", "Ru", "Ru", "Ru", "Si", "Si", "Si", "Ru", "Ru", "Ru", "Si", "Si", "Si", "Ru", "Ru", "Ru", "Zn", "Zn", "Zn", "Cu", "Cu", "Cu", "Zn", "Zn", "Zn", "Cu", "Cu", "Cu", "Zn", "Zn", "Zn", "Cu", "Cu", "Cu", "Zn", "Zn", "Zn", "Cu", "Cu", "Cu"], "positions_angstrom": [[-6.166, -1.45, 5.5], [-6.166, -4.359, 5.5], [-2.054, -1.45, 5.5], [-4.112, -2.909, 5.63], [-4.112, 2.907, 5.63], [-4.112, -0.001, 5.63], [-4.113, -1.454, 7.602], [-4.113, -4.362, 7.602], [-4.113, 1.454, 7.602], [-6.169, -2.908, 7.602], [-2.056, -0.0, 7.602], [-2.056, -2.908, 7.602], [-6.169, -1.455, 9.689], [-2.06, 1.456, 9.689], [-2.056, -1.452, 9.667], [-4.114, -2.909, 9.648], [-0.001, 0.006, 9.647], [-4.113, 0.003, 9.627], [-4.103, -1.445, 11.666], [-4.114, -4.36, 11.74], [-4.122, 1.449, 11.67], [-6.171, -2.908, 11.708], [-2.079, -0.007, 11.687], [-6.149, 0.009, 11.684], [-12.334, -2.906, 13.911], [-10.489, -7.167, 13.92], [-10.07, -1.547, 13.927], [-8.128, -3.081, 13.68], [-10.28, -4.363, 14.023], [-12.431, -5.635, 13.674], [-8.814, -3.86, 15.976], [-11.78, -4.811, 15.971], [-14.398, -5.801, 15.982], [-10.919, -2.49, 16.032], [-9.678, -6.18, 16.025], [-12.335, -7.248, 15.841], [-12.339, -2.92, 18.044], [-10.968, -6.797, 18.044], [-9.597, -1.95, 18.044], [-7.54, -3.404, 18.044], [-10.282, -4.374, 18.044], [-13.024, -5.343, 18.044], [-8.911, -3.889, 20.099], [-11.653, -4.858, 20.099], [-14.395, -5.828, 20.099], [-10.968, -2.435, 20.099], [-9.597, -6.312, 20.099], [-12.338, -7.282, 20.099]]}, "structure_relaxed_by_DFT": {"cell_angstrom": [[-4.113, 2.908, 0.0], [-4.113, -5.816, 0.0], [0.0, 0.0, 25.599]], "elements": ["Si", "Si", "Si", "Ru", "Ru", "Ru", "Si", "Si", "Si", "Ru", "Ru", "Ru", "Si", "Si", "Si", "Ru", "Ru", "Ru", "Si", "Si", "Si", "Ru", "Ru", "Ru", "Zn", "Zn", "Zn", "Cu", "Cu", "Cu", "Zn", "Zn", "Zn", "Cu", "Cu", "Cu", "Zn", "Zn", "Zn", "Cu", "Cu", "Cu", "Zn", "Zn", "Zn", "Cu", "Cu", "Cu"], "positions_angstrom": [[-6.166, -1.45, 5.5], [-6.166, -4.359, 5.5], [-2.054, -1.45, 5.5], [-4.112, -2.909, 5.63], [-4.112, 2.907, 5.63], [-4.112, -0.001, 5.63], [-4.113, -1.454, 7.602], [-4.113, -4.362, 7.602], [-4.113, 1.454, 7.602], [-6.169, -2.908, 7.602], [-2.056, 0.0, 7.602], [-2.056, -2.908, 7.602], [-6.169, -1.456, 9.666], [-2.056, 1.458, 9.665], [-2.056, -1.454, 9.641], [-4.114, -2.912, 9.642], [0.001, 0.006, 9.641], [-4.113, 0.001, 9.629], [-4.101, -1.458, 11.653], [-4.113, -4.362, 11.741], [-4.125, 1.46, 11.651], [-6.17, -2.907, 11.686], [-2.076, -0.007, 11.661], [-6.15, 0.009, 11.663], [-12.344, -2.905, 13.883], [-10.527, -7.14, 13.911], [-10.037, -1.587, 13.911], [-8.09, -3.132, 13.682], [-10.287, -4.357, 14.025], [-12.473, -5.595, 13.68], [-8.792, -3.889, 15.964], [-11.783, -4.831, 15.962], [-14.398, -5.818, 15.941], [-10.901, -2.53, 15.993], [-9.675, -6.193, 15.994], [-12.339, -7.269, 15.802], [-12.34, -2.912, 18.002], [-10.97, -6.79, 18.002], [-9.599, -1.943, 18.002], [-7.542, -3.397, 18.002], [-10.284, -4.367, 18.002], [-13.026, -5.336, 18.002], [-8.913, -3.882, 20.058], [-11.655, -4.851, 20.058], [-14.397, -5.821, 20.058], [-10.97, -2.428, 20.058], [-9.599, -6.305, 20.058], [-12.34, -7.275, 20.058]]}, "run_times": ["search of a film's placings with PET-MAD (48 atoms): 50 s on 16 vCPUs (AMD EPYC).", "r²SCAN+rVV10 relaxation of a slab, 5 runs (24 to 48 atoms): 34 to 222 s each on 16 vCPUs (AMD EPYC, Intel Xeon)."]}